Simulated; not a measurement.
{"formula": "Ba3Sb2O", "space_group": "Pbam", "property": "lattice thermal conductivity", "of": {"temperature_K": 600}, "method": {"name": "the phonons' Boltzmann equation with three-phonon, four-phonon and isotope scattering, and wave-like tunnelling between branches, on forces from r²SCAN+rVV10", "program": "The DFT code, phono3py 4.13 and FourPhonon 1.3, with our own scripts for the force constants", "known_error": "In our tests near 300 K, some in PBEsol, crystals that were too anharmonic for this method or had imaginary modes came out at 0.3 to 4 times the measured value."}, "notes": ["An element's sites are numbered in the order in which the structure lists them.", "Wavevectors q are in the reciprocal axes of the conventional cell.", "The values leave out spin–orbit coupling.", "The remaining notes are on the crystal's structure and ground state.", "Without spin–orbit coupling, a narrow gap in r²SCAN+rVV10 of a compound of Sb, Te, Hg or Tl can be too wide as well as too narrow."], "caution": "Some of these results are doubtful; see the notes after them.", "structure": {"cell": {"a": 12.45, "b": 12.689, "c": 5.087}, "sites": [["Ba", "4g", 0.0289, 0.1734, 0], ["Ba", "4g", 0.1812, 0.5157, 0], ["Ba", "4h", 0.2445, 0.7391, 0.5], ["Sb", "4h", 0.0121, 0.3879, 0.5], ["Sb", "4h", 0.1121, 0.9785, 0.5], ["O", "4g", 0.2299, 0.1942, 0]], "relaxed_in": "r²SCAN+rVV10", "starting_structure": "a measured one from the Crystallography Open Database"}, "values": {"conductivity_W_per_m_K": null}, "ground_state": {"method": "r²SCAN+rVV10", "program": "dft", "energy_above_hull_meV_per_atom": 0, "magnetic_order": "none"}, "notes_on_the_results": {"notes": ["The conductivity isn't settled, since in displacements as large as thermal motion's at 600 K the cubic forces are 30.8% of the harmonic ones, and we trust force constants of the lattice at rest only up to 30%. Its phonons' widths are on average 5.3% of their frequencies. The fitted force constants give no imaginary phonon.", "The solution itself came to 0.65 W/(m K), as a mean over directions. That and the figures below may be far off, and count as no values. In our tests, crystals that were too anharmonic mostly came out at 0.4 to 0.9 times their measured conductivities, but CuI at 4 times. The force constants were fitted to the forces in 58 randomly displaced supercells, with Born charges found by perturbation theory with r²SCAN.", "By direction, the solution came to 0.63 W/(m K) along a, 0.51 along b and 0.83 along c.", "The heat capacity is 1.23 MJ/(m³ K). In displacements as large as classical thermal motion's, the cubic forces are 31% of the harmonic ones. The strongest bonds set that figure, which says little of a loosely held atom. Over all the modes, most of which carry little heat, the phonons' widths are on average 5.3% of their frequencies. Four-phonon collisions make 12% of the scattering of those that carry the heat.", "Half of the heat is carried by phonons below 32 cm⁻¹, and nine tenths below 81, in a spectrum that reaches 344 and whose widest gap runs from 179 to 221. Half is carried by free paths of over 9.0 nm, in modes that hold 1.1% of the heat capacity. Half is carried by phonons that are faster than 1.7 km/s, and half by those that live longer than 4.5 ps. These medians follow whichever modes still carry the heat, so more scattering can raise them.", "By frequency, in steps of 20 cm⁻¹ from zero, the shares of the heat are 25, 38, 19, 8, 4 and 1%, with 5% above 120. By branch, counted from the lowest at each wavevector, the first 6 carry 18, 18, 21, 4, 3 and 2%, and the other 66 together 33%.", "These are the 8 modes with the largest shares of the heat on this mesh of 275 wavevectors, each with its number of equivalent wavevectors, its frequency, speed and lifetime, and their joint share: branch 3 at q = (0, 0, 1/11), ×2, 21 cm⁻¹, 3.4 km/s, 20 ps, 3.6%; branch 3 at q = (1/5, 0, 0), ×2, 17 cm⁻¹, 3.1 km/s, 20 ps, 2.6%; branch 3 at q = (1/5, 1/5, 1/11), ×8, 32 cm⁻¹, 3.1 km/s, 5.5 ps, 2.5%; branch 3 at q = (0, 1/5, 0), ×2, 16 cm⁻¹, 3.0 km/s, 19 ps, 2.4%; branch 3 at q = (0, 1/5, 1/11), ×4, 27 cm⁻¹, 3.2 km/s, 8.6 ps, 2.3%; branch 3 at q = (1/5, 0, 1/11), ×4, 28 cm⁻¹, 3.4 km/s, 6.9 ps, 2.0%; branch 3 at q = (1/5, 1/5, 0), ×4, 24 cm⁻¹, 3.0 km/s, 8.5 ps, 1.9%; branch 2 at q = (1/5, 0, 0), ×2, 12 cm⁻¹, 2.2 km/s, 24 ps, 1.6%. The modes nearest Γ also stand for the longer waves that the mesh misses, so their shares, and those of the lowest frequencies, depend on the mesh.", "It would be 12% higher without four-phonon scattering, the same with one isotope of each element, and the same by relaxation times, which treat every collision as resisting the flow. Tunnelling between modes gives 29% of it, or 0.19 W/(m K), which is left out of the shares of the heat above. Our own correction for the longest sound waves, which phono3py's mesh samples poorly, gives 10% of the conductivity. In grains of 100 nm, whose walls scatter every phonon, it is 0.58 W/(m K), or 89% as much. That includes 0.19 W/(m K) of tunnelling, which was calculated again with the walls' scattering added to the modes' widths. Of the heat in those grains, tunnelling aside, half is carried below 36 cm⁻¹ and nine tenths below 86, and the lowest three branches carry 51%. With tunnelling, the conductivity within such a grain is 0.56 W/(m K) along a, 0.45 along b and 0.74 along c. Tunnelling isn't calculated again for the mean values without four-phonon scattering and with one isotope of each element, but is held at 0.19 W/(m K).", "By the fitted force constants, the lowest optical mode at Γ is 35 cm⁻¹, moving the atoms mostly along a, with 63% of its kinetic energy on Ba (28% on Ba1 and 23% on Ba2) and 33% on Sb (17% on Sb2 and 16% on Sb1); and the lowest mode of the waves that double the cell, at q = (0, 1/2, 0), is 22 cm⁻¹, moving the atoms mostly along a, with 61% of its kinetic energy on Ba (21% on Ba1 and 20% on Ba3) and 37% on Sb (21% on Sb2 and 16% on Sb1). Under 40 cm⁻¹ the fit can be off by tens of cm⁻¹, and can hide a weak instability. A mode can be low because its atoms are heavy, so these shares needn't show which atom is held most loosely.", "At 600 K its phonons are strongly damped. Heat then also shifts their frequencies, which is left out, and can change the value by a third or more.", "A separate calculation of its harmonic spectrum, by frozen waves, found no imaginary mode at its own wavevectors."]}, "run_times": {"this_property": ["Drawing of randomly displaced supercells: 2 s on 4 vCPUs (AMD EPYC).", "r²SCAN+rVV10 single point, 62 runs: from 18 s (120 atoms, 1 k-point) to 1.9 min (120 atoms, 2×2×2 k-mesh) on 16 vCPUs (AMD EPYC), summing to 43 min.", "r²SCAN DFPT permittivity and Born charges with their ground state (24 atoms, 72 k-points, further k-points of its own for the field's response): 3.9 min on 16 vCPUs (AMD EPYC).", "phono3py and FourPhonon, phonon Boltzmann transport with three-phonon scattering and randomly sampled four-phonon processes, after a fit of force constants to given forces (24 atoms, 275 three-phonon q-points): 3.5 min on 16 vCPUs (Intel Xeon).", "Together these used 14 vCPU-hours."]}}